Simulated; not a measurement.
{"formula": "Mg2FeO2(BO3)", "space_group": "Pbam", "property": "band gap", "method": {"name": "HSE06, without phonons or spin–orbit coupling", "program": "dft", "known_error": "In our tests on 44 magnetic insulators of 3d metals, HSE06 missed the measured gap, mostly an edge of absorption, by 0.7 eV on average, and was usually too wide."}, "notes": ["Excitations within a partly filled d shell can absorb light far below this gap.", "The remaining notes are on the crystal's structure and ground state.", "r²SCAN+U can choose the wrong magnetic order, or give one to a crystal that really has none."], "structure": {"cell": {"a": 9.265, "b": 12.317, "c": 3.007}, "sites": [["Mg", "2a", 0, 0, 0], ["Mg", "2d", 0, 0.5, 0.5], ["Mg", "4g", 0.0019, 0.282, 0], ["Fe", "4h", 0.239, 0.1161, 0.5], ["B", "4h", 0.2261, 0.8601, 0.5], ["O", "4g", 0.107, 0.1432, 0], ["O", "4g", 0.1169, 0.5766, 0], ["O", "4h", 0.1257, 0.3576, 0.5], ["O", "4h", 0.1491, 0.7632, 0.5], ["O", "4h", 0.1491, 0.9566, 0.5]], "relaxed_in": "r²SCAN+U (U = 2.5 eV on Fe)", "starting_structure": "a calculated one from the Materials Project"}, "values": {"band_gap_eV": 3.02, "gap_type": "direct", "valence_top_at": "Γ", "conduction_bottom_at": "Γ", "least_direct_gap_eV": 3.02, "sizes_of_the_largest_moments_within_atomic_spheres_μB": {"Fe": 4.02, "O": 0.25}}, "ground_state": {"method": "r²SCAN+U", "program": "dft", "energy_above_hull_meV_per_atom": 0, "band_gap_eV": 2.02, "magnetic_order": "antiferromagnetic"}, "run_times": {"this_property": ["HSE06 single point with band energies (36 atoms, 24 k-points, bands at 4 k-points, spin-polarised): 70 s on 16 vCPUs (AMD EPYC 9R45)."]}}